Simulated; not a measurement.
{"formula": "Au4SnSb", "space_group": "P1", "property": "Bader charges", "method": {"name": "r²SCAN, with Bader's analysis of the density", "program": "our DFT code", "known_error": "In our tests on over 100 crystals, our DFT code's and VASP's mean charges of an element differed by 0.01 e in the median, and by about 0.3 e at most, in perchlorates, where our DFT code's match a calculation with all the electrons."}, "notes": ["Sites are numbered by element in the order of the structure's list, and are given only where an element's atoms differ by 0.05 e or more.", "A Bader charge is not an oxidation state: in a salt it's usually smaller, and in an alloy it also counts how the atoms share the space.", "Our own script averages the atoms' charges, and gives any maximum of the density on a bond between two like atoms of a non-metal or metalloid to those atoms.", "Electrons between the atoms, as in an electride, count as an atom's unless the density has a maximum there.", "The values leave out spin–orbit coupling."], "structure": {"cell": {"a": 4.187, "b": 4.838, "c": 7.67, "alpha": 77.93, "beta": 74.06, "gamma": 64.4}, "sites": [["Au", "1a", 0, 0, 0], ["Au", "1a", 0.0482, 0.2857, 0.6206], ["Au", "1a", 0.4138, 0.6889, 0.4888], ["Au", "1a", 0.6456, 0.5892, 0.1182], ["Sn", "1a", 0.2704, 0.2158, 0.2412], ["Sb", "1a", 0.6963, 0.8612, 0.7465]], "relaxed_in": "r²SCAN", "starting_structure": "a calculated one from the Alexandria database"}, "values": {"mean_charges_e": {"Au": -0.37, "Sn": 0.87, "Sb": 0.59}, "charges_of_unlike_sites_e": {"Au1": -0.36, "Au2": -0.37, "Au3": -0.3, "Au4": -0.44}, "mean_basin_volumes_Å3": {"Au": 22.8, "Sn": 20.4, "Sb": 22.5}}, "ground_state": {"method": "r²SCAN", "program": "our DFT code", "energy_above_hull_meV_per_atom": 49, "magnetic_order": "none"}, "notes_on_the_results": {"notes": ["The remaining notes are on the crystal's structure and ground state.", "The crystal's structure is within 0.1 Å of space group Cm."]}, "run_times": {"this_property": ["Our DFT code, r²SCAN single point with Bader charges (6 atoms, 720 k-points): 22 s on 16 vCPUs (AMD EPYC)."]}}